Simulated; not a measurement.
{"formula": "Sr2Al2O5", "space_group": "Ima2", "property": "point defect", "of": {"defect": "N on O's site", "site": ["O", "8c", 0.1414, 0.0489, 0.4858]}, "method": {"name": "r²SCAN supercell at one k-point, searched from several starting structures in PBEsol, relaxed in VASP, given its energies by single points in our DFT code, corrected for its size, and set against HSE06's band edges", "program": "VASP 6.6.1 for the supercells' structures, with our DFT code for their energies, our DFT code for the band edges and the permittivity, and pydefect 0.10.1 for the correction", "known_error": "Twenty-four acceptors' levels were 0.26 eV from measured ones on average, and mostly too deep; formation energies were 0.5 eV off for Schottky and Frenkel pairs, nearly all in halides, and a like calculation of neutral oxygen vacancies was 0.8 eV off. All those tests but the oxygen vacancies' had VASP's energies for the supercells, and not our DFT code's. The cells weren't relaxed again in our DFT code, which would usually change the energies only slightly. A capture's relaxation and emission peak are more sensitive to that."}, "notes": ["Charges from +1 to −1 were calculated, in a supercell of 90 atoms whose images lie 11.4 Å apart. There, at one mean-value k-point, away from Γ, VASP relaxed twelve defect structures with PBEsol, and then, with r²SCAN, the best at each charge that the defect held. A relaxation stops, often at its first step in the second functional, once it is predicted to gain under 4 meV more in the first or 8 meV in the second, and that gain is counted. One that runs out of steps may have up to 50 meV left. The size correction (after Kumagai and Oba) uses a static permittivity of 11 to 21 by axis. Of three sites it is on the one that is lowest at a charge of −1, by 0.05 and 0.52 eV in PBEsol. Its other charges were started only there, and on another site its levels may differ.", "The remaining notes are on the crystal's structure and ground state.", "The gap in r²SCAN is typically 20 to 30% too narrow, by our tests."], "caution": "Some of these results are doubtful; see the notes after them.", "values": {"host_band_gap_eV": 4.57, "stable_charges": [1, 0, -1], "transition_levels": [{"charges": "+1/0", "above_valence_band_eV": null, "below_conduction_band_eV": null}, {"charges": "0/-1", "above_valence_band_eV": 1.97, "below_conduction_band_eV": 2.6}], "formation_energy_with_fermi_level_at_valence_band_top_eV": {"+1": null, "0": 2.04, "-1": 4.01}, "formation_energy_with_fermi_level_in_mid_gap_eV": 1.73, "growth_for_these_energies": {"favours_the_defect": "most", "chemical_potentials_from_elements_at_0_K_eV": {"N": -1.03, "O": -4.32}, "in_equilibrium_with": ["the phases into which the crystal would decompose, in its place", "N₂ gas at 1000 K and 1 bar", "solid Sr₃Al₄O₉ (structure by analogy)", "solid Sr₁₀Al₆O₁₉ from the Materials Project", "solid AlN from the Materials Project"]}, "unpaired_electrons": {"+1": null, "0": 1, "-1": 0}, "capture_of_a_carrier": {"charge_before": 0, "captures": "electron", "zero_phonon_line_eV": 2.6, "relaxation_energy_eV": 1.29, "mean_phonon_energy_meV": 61, "huang_rhys_factor": 21.1, "classical_barrier_to_nonradiative_capture_eV": 0.33, "emission_peak_if_radiative_eV": 1.31, "emission_width_at_300_K_eV": 0.73}}, "structure": {"cell": {"a": 14.867, "b": 5.547, "c": 5.423}, "sites": [["Sr", "8c", 0.1116, 0.0122, 0], ["Al", "4a", 0, 0, 0.4963], ["Al", "4b", 0.25, 0.572, 0.0237], ["O", "4b", 0.25, 0.6739, 0.33], ["O", "8c", 0.0072, 0.7478, 0.2474], ["O", "8c", 0.1414, 0.0489, 0.4858]], "relaxed_in": "r²SCAN", "starting_structure": "a calculated one from the Alexandria database"}, "ground_state": {"method": "r²SCAN", "program": "our DFT code", "energy_above_hull_meV_per_atom": 52, "magnetic_order": "none"}, "notes_on_the_results": {"notes": ["Aligned by the mean electrostatic potential, HSE06's valence-band top lies 0.83 eV below r²SCAN's, and its conduction-band bottom 0.19 eV above r²SCAN's, whose gap is 3.55 eV with the supercell's settings. Unless it is said below, a deep level stays put while those edges move, so its depth changes by that edge's shift.", "The formation energies and levels are from single points in our DFT code with r²SCAN, at the same k-point, on the structures that VASP relaxed: the perfect cell's and the defect's at charges of +1, 0 and −1. The elements' energies are our DFT code's too, as the chemical potentials are. The structures, the spins, the orbitals that decide which states count and the relaxation that follows a capture are VASP's. So are r²SCAN's own gap and band edges above, and the energy by which the perfect crystal traps a carrier, which therefore compares only roughly with the energies here.", "At a charge of −1, it has 2 Al at 1.77 to 1.89 Å and 2 Sr at 2.47 to 2.66 Å, where O had 2 Al at 1.76 to 2.12 Å and 2 Sr at 2.48 to 2.68 Å. At a charge of 0, with one unpaired electron and 77% of the atoms' spin on one N, it has 2 Al at 1.85 to 2.06 Å and 2 Sr at 2.56 to 2.71 Å, where O had 2 Al at 1.76 to 2.12 Å and 2 Sr at 2.48 to 2.68 Å. At a charge of +1, with two unpaired electrons and 68% of the atoms' spin on one N, it has 2 Al at 1.94 to 2.12 Å and 3 Sr at 2.64 to 2.87 Å, where O had 2 Al at 1.76 to 2.12 Å and 3 Sr at 2.48 to 2.83 Å.", "These energies put the crystal 52 meV per atom above its competing phases of other formulas, so it is taken as level with them, which narrows the chemical potentials' range or fixes them.", "At a charge of 0 the defect can capture an electron from the conduction-band bottom, which frees 2.60 eV. The atoms then move, by 3.0 amu^½ Å in mass-weighted distance, and give 1.29 eV to phonons, so the emission peaks at 1.31 eV. Of that relaxation, 0.45 eV is the correction for the cell's size, mostly for the ions' polarisation beyond it. The motion and its forces are only those within the cell. By the forces that set off that motion, the phonons' mean energy is 61 meV, and so the Huang–Rhys factor is 21. That makes the band 0.66 eV wide at half its height in the cold, and 0.73 eV at 300 K. The two states' parabolas cross 0.33 eV up, which is the classical barrier to capture without light. Any error in HSE06's gap passes into these energies. Stiff modes rule the phonons' mean energy, so the Huang–Rhys factor is a lower bound. The electron is taken from its band's edge, though by this method it first traps itself in this crystal, by perhaps 0.60 eV, which would lower the zero-phonon line by as much. In our tests in GaN, this method's emission peaks were 0.15 to 0.9 eV too low.", "N₂ and O₂ are taken as no richer than at 1000 K and 1 bar, and all else is at 0 K. With the Fermi level less than 0.56 eV below the conduction-band bottom its energy is below zero, so it would form until it had pushed the Fermi level back. No growth is in equilibrium with so unstable a crystal. Its own atoms' chemical potentials are on average 0.05 eV higher than those that are used, and one element's may be many times that, which would shift the formation energies, but not the levels.", "The level (+1/0) lies inside r²SCAN's own valence band, and would leave the gap if it moved with that edge to HSE06's. Each charge's spin was chosen at a k-point that splits degenerate levels, and in PBEsol unless another came close there, so a higher one may be the true one. Only the nearest neighbours are listed, so longer bonds may be left out. HSE06 often makes so wide a gap too narrow, by a few tenths of an eV or, in the widest, by over 2 eV, so levels may lie further from one edge or both than is given, and one just inside the true gap may be missed. The edges' error also passes into the formation energies of charged states, and of those with a shallow or localised carrier.", "With two or more holes, this defect may have a lower structure than the search found, since the atoms around it can then bond or move in more ways than were tried. So the values that this is likeliest to change aren't given, and the others are for the structures that were found."]}, "run_times": {"this_property": ["Our DFT code, r²SCAN single point, 5 runs: from 7 s (18 atoms, 36 k-points) to 71 s (90 atoms, 1 k-point, spin-polarised) on 4 vCPUs, summing to 3.6 min.", "Our DFT code, HSE06 single point (18 atoms, 32 k-points): 43 s on 16 vCPUs (Intel Xeon).", "Our DFT code, r²SCAN single point with band energies (18 atoms, 128 k-points, bands at 4 k-points): 37 s on 4 vCPUs (Intel Xeon Platinum 8259CL).", "Our DFT code, r²SCAN DFPT Γ-point phonons, permittivity and Born charges with their ground state (18 atoms, 36 k-points, further k-points of its own for the field's response): 77 s on 4 vCPUs (AMD EPYC).", "pydefect, finite-size charge corrections, 13 runs: 2 to 3 s each on 4 vCPUs, summing to 30 s.", "Its runs, timed or not, include those on the perfect crystal, and any on an element, but not those behind its hull of competing phases."]}}